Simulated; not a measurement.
{"formula": "KFe(CO3)2", "space_group": "R-3", "property": "Bader charges", "method": {"name": "r²SCAN+U (U = 2.5 eV on Fe), with Bader's analysis of the density", "program": "our DFT code", "known_error": "In our tests on over 100 crystals, our DFT code's and VASP's mean charges of an element differed by 0.01 e in the median, and by about 0.3 e at most, in perchlorates, where our DFT code's match a calculation with all the electrons."}, "notes": ["A Bader charge is not an oxidation state: in a salt it's usually smaller, and in an alloy it also counts how the atoms share the space.", "Our own script averages the atoms' charges, and gives any maximum of the density on a bond between two like atoms of a non-metal or metalloid to those atoms.", "The remaining notes are on the crystal's structure and ground state.", "A non-collinear magnetic order, of which none was calculated, may be lower.", "In our tests on oxides, the gap in r²SCAN with a U missed measured ones by 0.5 eV on average, and was about as often too wide as too narrow.", "r²SCAN+U can choose the wrong magnetic order, or give one to a crystal that really has none."], "structure": {"cell": {"a": 4.845, "c": 18.02}, "sites": [["K", "3a", 0, 0, 0], ["Fe", "3b", 0, 0, 0.5], ["C", "6c", 0, 0, 0.2294], ["O", "18f", 0.0455, 0.4331, 0.8979]], "relaxed_in": "r²SCAN+U (U = 2.5 eV on Fe)", "starting_structure": "a calculated one from the Alexandria database"}, "values": {"mean_charges_e": {"K": 0.89, "Fe": 2.04, "C": 2.39, "O": -1.28}, "mean_basin_volumes_Å3": {"K": 19.2, "Fe": 7.6, "C": 3.2, "O": 14.7}}, "ground_state": {"method": "r²SCAN+U", "program": "our DFT code", "energy_above_hull_meV_per_atom": 0, "magnetic_order": "antiferromagnetic"}, "run_times": {"this_property": ["Our DFT code, r²SCAN+U single point with Bader charges (20 atoms, 196 k-points, spin-polarised): 52 s on 16 vCPUs (Intel Xeon)."]}}